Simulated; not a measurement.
{"formula": "Tl3AgS2", "space_group": "C2/m", "property": "effective masses", "method": {"name": "r²SCAN+rVV10 without spin–orbit coupling or phonons, as the bare bands' conductivity masses, averaged over each edge's carriers at 300 K", "program": "The DFT code and BoltzTraP2 26.3.1", "known_error": "In our tests against HSE06 with spin–orbit coupling, r²SCAN's mean masses were 8% off for the electrons of 12 semiconductors and 13% off for the holes of nine, which were mostly too light."}, "notes": ["A carrier's mass is the harmonic mean over directions.", "The distance to the next band is the least at one k-point, among the states within 0.1 eV of the edge.", "Spin–orbit coupling on its heavy atoms can change the masses markedly.", "Coordinates of k are in the reciprocal axes of the conventional cell.", "The remaining notes are on the crystal's structure and ground state.", "r²SCAN+rVV10 puts Cu's and Ag's filled d levels too high, so such a compound's gap is typically 0.6 to 1.1 eV too narrow, and can close."], "structure": {"cell": {"a": 16.779, "b": 4.042, "c": 11.495, "beta": 122.86}, "sites": [["Tl", "4i", 0.0513, 0, 0.2355], ["Tl", "4i", 0.233, 0, 0.6394], ["Tl", "4i", 0.3532, 0, -0.0058], ["Ag", "4i", 0.4249, 0, 0.3529], ["S", "4i", 0.1469, 0, 0.822], ["S", "4i", 0.3925, 0, 0.5512]], "relaxed_in": "r²SCAN+rVV10", "starting_structure": "a calculated one from the Alexandria database"}, "values": {"electron_mass_mₑ": 0.46, "electron_masses_by_direction_mₑ": {"at 8° from the normal to the bc plane": 0.22, "along b": 0.93, "at 8° from c": 1.0}, "electron_mass_within_layers_mₑ": 0.46, "electron_density_of_states_mass_mₑ": 1.3, "effective_density_of_conduction_states_at_300_K_per_cm3": 3.6e+19, "conduction_bottom_at": "near k = (0.56, 0.46, −0.54)", "distance_to_the_next_conduction_band_eV": 0.5, "hole_mass_mₑ": 0.72, "hole_masses_by_direction_mₑ": {"at 19° from c": 0.33, "along b": 1.6, "at 19° from the normal to the bc plane": 2.0}, "hole_mass_within_layers_mₑ": 1.2, "hole_density_of_states_mass_mₑ": 2.6, "effective_density_of_valence_states_at_300_K_per_cm3": 1e+20, "valence_top_at": "near k = (0.55, 0.09, −0.13)", "distance_to_the_next_valence_band_eV": 0.16}, "ground_state": {"method": "r²SCAN+rVV10", "program": "dft", "energy_above_hull_meV_per_atom": 38, "magnetic_order": "none"}, "notes_on_the_results": {"notes": ["The remaining notes are on the crystal's structure and ground state.", "Another structure of this formula, one built by analogy with a form of Tl₃AgTe₂, in space group P2_1/c, lies 15 meV per atom below the crystal."]}, "run_times": {"this_property": ["r²SCAN+rVV10 single point with band energies, 6 runs (12 atoms, 81 k-points): from 6 s (bands at 14 k-points) to 40 s (bands at 320 k-points) on 16 vCPUs (Intel Xeon), summing to 1.8 min.", "r²SCAN+rVV10 single point with band energies (12 atoms, 81 k-points, bands at 1 k-point): 19 s on 4 vCPUs (Intel Xeon).", "BoltzTraP2, band interpolation and Boltzmann transport (12 atoms, 6 bands, 555 irreducible k-points): 41 s on 4 vCPUs (AMD EPYC).", "Together these used 33 vCPU-minutes."]}}